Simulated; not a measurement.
{"formula": "Ga3AlAs4", "space_group": "P-43m", "property": "self-trapping of a carrier as a small polaron", "of": {"carrier": "hole"}, "method": {"name": "r²SCAN supercell at one k-point, searched from several distortions in PBEsol, with the carrier's self-interaction avoided by taking its energy from an orbital of the distorted, neutral cell and its forces from a run with a twentieth of it", "program": "VASP 6.6.1, with our DFT code for the permittivities", "known_error": "In 34 cases in oxides and halides, of which only three were free holes, it agreed with measurement on whether a carrier traps itself."}, "notes": ["A starting distortion around a single atom was calculated for As and Ga, and for no other element.", "The remaining notes are on the crystal's structure and ground state.", "The gap in r²SCAN is typically 20 to 30% too narrow, by our tests."], "structure": {"cell": {"a": 5.671}, "sites": [["Ga", "3c", 0, 0.5, 0.5], ["Al", "1a", 0, 0, 0], ["As", "4e", 0.2498, 0.2498, 0.2498]], "relaxed_in": "r²SCAN", "starting_structure": "an ordered model of a disordered alloy, made by putting other elements into a structure from the Materials Project or the Crystallography Open Database and relaxing it with the learned potential PET-OMat"}, "values": {"trapping_energy_eV": 0.0}, "ground_state": {"method": "r²SCAN", "program": "our DFT code", "energy_above_hull_meV_per_atom": 3, "magnetic_order": "none"}, "notes_on_the_results": {"notes": ["The supercell has 48 atoms, and its images lie 9.8 Å apart. In that cell, at one mean-value k-point, away from Γ, VASP relaxed two starting distortions with PBEsol, in which none bound the hole, and then the likeliest of them with r²SCAN. In r²SCAN, at that k-point, the undistorted cell's highest filled orbital is 72% on As and 25% on Ga, counting only what lies within spheres about the atoms.", "No self-trapped hole was found. From the likeliest starting structure it spread too far to count as localised in both functionals, even when the forces that it exerts on the atoms were artificially increased. So the trapping energy is given as 0. A large polaron, wider than the cell, isn't ruled out."]}, "run_times": {"this_property": ["Our DFT code, r²SCAN single point (8 atoms, 54 k-points): 5 s on 4 vCPUs (AMD EPYC).", "Our DFT code, r²SCAN DFPT Γ-point phonons, permittivity and Born charges with their ground state (8 atoms, 128 k-points, 432-point k-mesh for the density and further k-points of its own for the field's response): 35 s on 16 vCPUs (AMD EPYC).", "pydefect, finite-size charge corrections: 3 s on 4 vCPUs (Intel Xeon)."]}}